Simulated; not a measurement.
{"material": "monolayer GeSe on RuO₂(110)", "family": "contacts to monolayer semiconductors", "design": {"channel": "GeSe", "contact": "RuO2", "face": null}, "system": "monolayer GeSe on RuO₂(110)", "channel": "GeSe", "contact": "RuO₂", "contact_structure": "rutile", "contact_face": "(110)", "method": "One unstrained sheet on a slab of the contact, relaxed in r²SCAN+rVV10 by our DFT code, with 0.1 eV of Gaussian smearing, from a structure that the learned potential PET-MAD had chosen and relaxed. The free sheet's HSE06 band edges, with spin–orbit shifts from r²SCAN in VASP, are placed by the electrostatic potential at the sheet's innermost atoms. The values are the cells' weighted mean.", "check_against_measurements": {"summary": "Against published spectra of 18 monolayers on clean conductors (such as those of Bruix et al.), hole barriers were 0.20 eV off (root mean square, and 0.64 at worst), and the change from one channel to another 0.13 eV off, while three monolayer transistors' electron barriers (Xing et al. and Liu et al.) were 0.16 to 0.63 eV under the calculated ones. The change from one contact to another is much less sure: in those spectra it was 0.23 eV off, no better than predicting no change (0.20), and in devices, mostly of thicker flakes that were calculated as one sheet, it was 0.34 eV off against 0.42, a gain that rests on one laboratory's series, with only 5 of 14 large calculated changes measured at half their size or more. One more measured contact gave no result, as its relaxation didn't settle. A later comparison, with one spectrum each of MoSSe, WSSe, PtTe₂, phosphorene, arsenene and PbI₂ (such as that of Sakano et al.), was worse: their hole barriers were 0.38 eV off (0.73 for phosphorene), and a change of channel 0.41 eV, against 0.73 for predicting none. Beyond those, only the dichalcogenides of Mo and W, PtSe₂, InSe and GaSe were compared. The other properties, the metallic compounds and most of the other contacts weren't.", "properties": {"electron barrier": {"bar": "missed, with an error of 0.23 eV in a change of contact in spectra, against 0.20 for predicting no change, though it met the bar in devices and, over all the spectra, for a change of channel", "least_change_taken_as_resolved": "0.45 eV"}, "hole barrier": {"bar": "missed, with an error of 0.23 eV in a change of contact in spectra, against 0.20 for predicting no change, though it met the bar in devices and, over all the spectra, for a change of channel", "least_change_taken_as_resolved": "0.45 eV"}}, "failed": {"a barrier's change between two contacts, against spectra": "an error in a change of 0.23 eV, against a bar of 0.40 and 0.20 for predicting no change, though it beat that against devices"}}, "limits": "This is an ideal, clean and static contact to an undoped sheet, unlike a metal that is evaporated straight onto one. The free sheet's edges are moved rigidly, which leaves out the contact's screening of the gap and the mixing of their states. Barriers read from transistors can be far lower. Only pure Fe, Co and Ni have spin, and no charge density wave is looked for, though a contact's free top layer can relax into one. The sheet can shift one thin slab's work function by up to about 0.3 eV.", "caution": "Some of these results are doubtful; see the notes after them.", "definitions": "The electron barrier is the sheet's conduction edge less the Fermi level, and the hole barrier the Fermi level less its valence edge. The spacing is between the two facing planes of atoms. The work of separation parts the two without letting either relax.", "free_sheet": {"structure": "puckered", "lattice_A": [3.768, 4.628], "ionisation_energy_eV": 5.114, "electron_affinity_eV": 3.244}, "values": {"electron_barrier_eV": 1.109, "hole_barrier_eV": 0.761, "work_function_of_slab_underside_eV": 5.498, "vacuum_level_change_on_adding_sheet_eV": -1.007, "rigid_work_of_separation_J_per_m2": 1.995, "spacing_between_outer_planes_A": 1.724}, "cells": [{"contact_thickness": "9 planes", "contact_strains": [0.0398, -0.0022], "area_A2": 122.07, "weight": 0.5, "values": {"electron_barrier_eV": 1.109, "hole_barrier_eV": 0.761, "work_function_of_slab_underside_eV": 5.489, "vacuum_level_change_on_adding_sheet_eV": -0.997, "rigid_work_of_separation_J_per_m2": 2.012, "spacing_between_outer_planes_A": 1.721}, "largest_force_eV_per_A": 0.028, "structure_from_learned_potential": {"cell_A": [[-7.537, 4.628, 0.0], [-3.768, -13.884, 0.0], [0.0, 0.0, 27.737]], "symbols": ["Ge", "Ge", "Se", "Se", "Ge", "Ge", "Se", "Se", "Ge", "Ge", "Se", "Se", "Ge", "Ge", "Se", "Se", "Ge", "Ge", "Se", "Se", "Ge", "Ge", "Se", "Se", "Ge", "Ge", "Se", "Se", "O", "O", "O", "O", "O", "O", "O", "O", "O", "O", "O", "O", "O", "O", "O", "O", "O", "O", "Ru", "Ru", "Ru", "Ru", "Ru", "Ru", "Ru", "Ru", "Ru", "Ru", "Ru", "Ru", "O", "O", "O", "O", "O", "O", "O", "O", "O", "O", "O", "O", "O", "O", "O", "O", "O", "O", "O", "O", "O", "O", "O", "O", "Ru", "Ru", "Ru", "Ru", "Ru", "Ru", "Ru", "Ru", "Ru", "Ru", "Ru", "Ru", "O", "O", "O", "O", "O", "O", "O", "O", "O", "O", "O", "O", "O", "O", "O", "O", "O", "O", "O", "O", "O", "O", "O", "O", "Ru", "Ru", "Ru", "Ru", "Ru", "Ru", "Ru", "Ru", "Ru", "Ru", "Ru", "Ru", "O", "O", "O", "O", "O", "O"], "positions_A": [[-13.98, -5.23, 17.695], [-12.659, -2.923, 20.564], [-14.474, -4.906, 20.169], [-12.805, -2.377, 18.084], [-14.335, -0.505, 17.067], [-12.803, 1.368, 20.549], [-14.728, -0.171, 20.369], [-12.81, 1.645, 17.996], [-14.608, 3.068, 17.293], [-12.483, 6.072, 19.521], [-14.508, 4.512, 19.248], [-12.185, 6.976, 17.103], [-10.668, -5.766, 17.065], [-8.948, -3.125, 20.737], [-10.773, -4.573, 20.368], [-9.235, -2.473, 16.994], [-11.002, -0.643, 17.603], [-8.968, 1.485, 19.653], [-10.782, -0.26, 20.125], [-9.204, 1.636, 17.18], [-10.845, 3.341, 16.961], [-8.761, 5.624, 20.166], [-10.75, 4.188, 19.382], [-8.717, 6.578, 17.958], [-6.342, 4.136, 17.084], [-5.035, 5.923, 19.746], [-6.892, 4.027, 19.448], [-4.931, 6.021, 17.076], [-6.898, 1.562, 15.515], [-6.273, -1.392, 15.729], [-0.016, -0.187, 15.839], [-5.688, -4.718, 15.67], [-4.947, -7.688, 15.496], [-4.244, -10.722, 15.632], [-9.094, -10.28, 14.404], [-4.682, 0.511, 14.39], [-9.705, -7.196, 14.351], [-4.048, -2.602, 14.436], [-3.398, -5.669, 14.416], [-2.755, -8.75, 14.39], [-1.634, -2.041, 14.388], [-8.515, -0.486, 14.413], [-2.244, 1.057, 14.468], [-7.865, -3.609, 14.371], [-7.266, -6.678, 14.396], [-6.648, -9.759, 14.48], [-7.249, 3.035, 14.368], [-6.61, 0.062, 14.376], [-4.078, -12.336, 14.364], [-5.968, -3.098, 14.367], [-5.316, -6.206, 14.367], [-4.7, -9.212, 14.39], [-7.559, -11.568, 14.357], [-3.173, -0.759, 14.415], [-8.177, -8.468, 14.359], [-2.51, -3.853, 14.337], [-1.858, -6.944, 14.404], [-8.782, -5.395, 14.309], [-6.909, 1.543, 13.172], [-6.28, -1.543, 13.172], [0.0, 0.0, 13.172], [-5.652, -4.628, 13.172], [-5.024, -7.713, 13.172], [-4.396, -10.798, 13.172], [-2.512, -3.857, 12.453], [-1.884, -6.942, 12.453], [-3.14, -0.771, 12.453], [-8.793, -5.399, 12.453], [-8.165, -8.484, 12.453], [-3.768, 2.314, 12.453], [-0.908, -1.843, 11.245], [-7.817, -0.3, 11.245], [-5.304, -12.641, 11.245], [-7.188, -3.385, 11.245], [-6.56, -6.471, 11.245], [-5.932, -9.556, 11.245], [-4.744, -2.785, 11.245], [-4.116, -5.87, 11.245], [-5.372, 0.3, 11.245], [-3.488, -8.956, 11.245], [-10.397, -7.413, 11.245], [-6.0, 3.385, 11.245], [-2.826, -2.314, 11.237], [-2.198, -5.399, 11.237], [-3.454, 0.771, 11.237], [-9.107, -3.857, 11.237], [-8.479, -6.942, 11.237], [-7.851, -10.027, 11.237], [-6.909, 1.543, 11.237], [-6.28, -1.543, 11.237], [0.0, 0.0, 11.237], [-5.652, -4.628, 11.237], [-5.024, -7.713, 11.237], [-4.396, -10.798, 11.237], [-2.512, -3.857, 9.995], [-1.884, -6.942, 9.995], [-3.14, -0.771, 9.995], [-8.793, -5.399, 9.995], [-8.165, -8.484, 9.995], [-3.768, 2.314, 9.995], [-5.652, -4.628, 9.33], [-5.024, -7.713, 9.33], [-6.28, -1.543, 9.33], [-4.396, -10.798, 9.33], [0.0, 0.0, 9.33], [-6.909, 1.543, 9.33], [-4.048, -2.614, 8.015], [-3.42, -5.699, 8.015], [-4.676, 0.471, 8.015], [-2.792, -8.785, 8.015], [-9.701, -7.242, 8.015], [-9.073, -10.327, 8.015], [-7.885, -3.556, 8.015], [-7.257, -6.642, 8.015], [-8.513, -0.471, 8.015], [-6.629, -9.727, 8.015], [-2.232, 1.072, 8.015], [-1.604, -2.014, 8.015], [-5.966, -3.085, 8.089], [-5.338, -6.17, 8.089], [-6.594, 0.0, 8.089], [-4.71, -9.256, 8.089], [-4.082, -12.341, 8.089], [-7.223, 3.085, 8.089], [-2.512, -3.857, 8.089], [-1.884, -6.942, 8.089], [-3.14, -0.771, 8.089], [-8.793, -5.399, 8.089], [-8.165, -8.484, 8.089], [-3.768, 2.314, 8.089], [-5.652, -4.628, 7.0], [-5.024, -7.713, 7.0], [-6.28, -1.543, 7.0], [-4.396, -10.798, 7.0], [0.0, 0.0, 7.0], [-6.909, 1.543, 7.0]]}, "structure_after_dft": {"cell_A": [[-7.537, 4.628, 0.0], [-3.768, -13.884, 0.0], [0.0, 0.0, 27.737]], "symbols": ["Ge", "Ge", "Se", "Se", "Ge", "Ge", "Se", "Se", "Ge", "Ge", "Se", "Se", "Ge", "Ge", "Se", "Se", "Ge", "Ge", "Se", "Se", "Ge", "Ge", "Se", "Se", "Ge", "Ge", "Se", "Se", "O", "O", "O", "O", "O", "O", "O", "O", "O", "O", "O", "O", "O", "O", "O", "O", "O", "O", "Ru", "Ru", "Ru", "Ru", "Ru", "Ru", "Ru", "Ru", "Ru", "Ru", "Ru", "Ru", "O", "O", "O", "O", "O", "O", "O", "O", "O", "O", "O", "O", "O", "O", "O", "O", "O", "O", "O", "O", "O", "O", "O", "O", "Ru", "Ru", "Ru", "Ru", "Ru", "Ru", "Ru", "Ru", "Ru", "Ru", "Ru", "Ru", "O", "O", "O", "O", "O", "O", "O", "O", "O", "O", "O", "O", "O", "O", "O", "O", "O", "O", "O", "O", "O", "O", "O", "O", "Ru", "Ru", "Ru", "Ru", "Ru", "Ru", "Ru", "Ru", "Ru", "Ru", "Ru", "Ru", "O", "O", "O", "O", "O", "O"], "positions_A": [[-14.125, -5.207, 17.713], [-12.812, -2.931, 20.47], [-14.684, -4.766, 20.176], [-12.938, -2.457, 17.994], [-14.414, -0.535, 16.961], [-13.102, 0.897, 20.597], [-15.077, -0.781, 20.535], [-13.132, 1.395, 18.139], [-14.68, 3.011, 17.279], [-12.617, 6.074, 19.38], [-14.647, 4.513, 19.188], [-12.284, 7.038, 17.031], [-10.847, -5.762, 17.111], [-9.074, -3.497, 20.184], [-11.051, -4.746, 20.355], [-9.307, -2.524, 16.971], [-11.142, -0.741, 17.573], [-9.16, 1.427, 19.526], [-10.909, -0.448, 20.144], [-9.365, 1.544, 17.041], [-10.577, 3.539, 16.802], [-9.005, 5.424, 20.104], [-11.024, 4.052, 19.185], [-8.937, 6.555, 17.954], [-6.434, 4.231, 17.096], [-5.15, 6.188, 19.759], [-7.173, 3.867, 19.345], [-5.079, 6.174, 17.117], [-6.92, 1.545, 15.514], [-6.285, -1.43, 15.741], [-0.024, -0.14, 15.762], [-5.678, -4.73, 15.64], [-4.907, -7.692, 15.451], [-4.284, -10.734, 15.614], [-9.108, -10.279, 14.358], [-4.702, 0.52, 14.371], [-9.722, -7.209, 14.322], [-4.068, -2.607, 14.399], [-3.4, -5.653, 14.414], [-2.764, -8.768, 14.375], [-1.608, -2.015, 14.328], [-8.506, -0.476, 14.382], [-2.227, 1.093, 14.422], [-7.862, -3.579, 14.37], [-7.242, -6.661, 14.372], [-6.643, -9.74, 14.442], [-7.245, 3.028, 14.342], [-6.61, 0.055, 14.367], [-4.087, -12.34, 14.352], [-5.963, -3.093, 14.362], [-5.301, -6.203, 14.338], [-4.707, -9.221, 14.353], [-7.572, -11.559, 14.332], [-3.165, -0.732, 14.385], [-8.175, -8.455, 14.315], [-2.501, -3.83, 14.32], [-1.871, -6.939, 14.375], [-8.781, -5.39, 14.298], [-6.909, 1.543, 13.146], [-6.28, -1.543, 13.146], [0.0, 0.0, 13.146], [-5.652, -4.628, 13.146], [-5.024, -7.713, 13.146], [-4.396, -10.798, 13.146], [-2.512, -3.857, 12.43], [-1.884, -6.942, 12.43], [-3.14, -0.771, 12.43], [-8.793, -5.399, 12.43], [-8.165, -8.484, 12.43], [-3.768, 2.314, 12.43], [-0.908, -1.843, 11.226], [-7.817, -0.3, 11.226], [-5.304, -12.641, 11.226], [-7.188, -3.385, 11.226], [-6.56, -6.471, 11.226], [-5.932, -9.556, 11.226], [-4.744, -2.785, 11.226], [-4.116, -5.87, 11.226], [-5.372, 0.3, 11.226], [-3.488, -8.956, 11.226], [-10.397, -7.413, 11.226], [-6.0, 3.385, 11.226], [-2.826, -2.314, 11.227], [-2.198, -5.399, 11.227], [-3.454, 0.771, 11.227], [-9.107, -3.857, 11.227], [-8.479, -6.942, 11.227], [-7.851, -10.027, 11.227], [-6.909, 1.543, 11.227], [-6.28, -1.543, 11.227], [0.0, 0.0, 11.227], [-5.652, -4.628, 11.227], [-5.024, -7.713, 11.227], [-4.396, -10.798, 11.227], [-2.512, -3.857, 9.988], [-1.884, -6.942, 9.988], [-3.14, -0.771, 9.988], [-8.793, -5.399, 9.988], [-8.165, -8.484, 9.988], [-3.768, 2.314, 9.988], [-5.652, -4.628, 9.345], [-5.024, -7.713, 9.345], [-6.28, -1.543, 9.345], [-4.396, -10.798, 9.345], [0.0, 0.0, 9.345], [-6.909, 1.543, 9.345], [-4.048, -2.614, 8.025], [-3.42, -5.699, 8.025], [-4.676, 0.471, 8.025], [-2.792, -8.785, 8.025], [-9.701, -7.242, 8.025], [-9.073, -10.327, 8.025], [-7.885, -3.556, 8.025], [-7.257, -6.642, 8.025], [-8.513, -0.471, 8.025], [-6.629, -9.727, 8.025], [-2.232, 1.072, 8.025], [-1.604, -2.014, 8.025], [-5.966, -3.085, 8.094], [-5.338, -6.17, 8.094], [-6.594, 0.0, 8.094], [-4.71, -9.256, 8.094], [-4.082, -12.341, 8.094], [-7.223, 3.085, 8.094], [-2.512, -3.857, 8.094], [-1.884, -6.942, 8.094], [-3.14, -0.771, 8.094], [-8.793, -5.399, 8.094], [-8.165, -8.484, 8.094], [-3.768, 2.314, 8.094], [-5.652, -4.628, 7.023], [-5.024, -7.713, 7.023], [-6.28, -1.543, 7.023], [-4.396, -10.798, 7.023], [0.0, 0.0, 7.023], [-6.909, 1.543, 7.023]]}}, {"contact_thickness": "12 planes", "contact_strains": [0.0398, -0.0022], "area_A2": 122.07, "weight": 0.5, "values": {"electron_barrier_eV": 1.108, "hole_barrier_eV": 0.762, "work_function_of_slab_underside_eV": 5.507, "vacuum_level_change_on_adding_sheet_eV": -1.016, "rigid_work_of_separation_J_per_m2": 1.977, "spacing_between_outer_planes_A": 1.726}, "largest_force_eV_per_A": 0.024, "structure_from_learned_potential": {"cell_A": [[-7.537, 4.628, 0.0], [-3.768, -13.884, 0.0], [0.0, 0.0, 30.842]], "symbols": ["Ge", "Ge", "Se", "Se", "Ge", "Ge", "Se", "Se", "Ge", "Ge", "Se", "Se", "Ge", "Ge", "Se", "Se", "Ge", "Ge", "Se", "Se", "Ge", "Ge", "Se", "Se", "Ge", "Ge", "Se", "Se", "O", "O", "O", "O", "O", "O", "O", "O", "O", "O", "O", "O", "O", "O", "O", "O", "O", "O", "Ru", "Ru", "Ru", "Ru", "Ru", "Ru", "Ru", "Ru", "Ru", "Ru", "Ru", "Ru", "O", "O", "O", "O", "O", "O", "O", "O", "O", "O", "O", "O", "O", "O", "O", "O", "O", "O", "O", "O", "O", "O", "O", "O", "Ru", "Ru", "Ru", "Ru", "Ru", "Ru", "Ru", "Ru", "Ru", "Ru", "Ru", "Ru", "O", "O", "O", "O", "O", "O", "O", "O", "O", "O", "O", "O", "O", "O", "O", "O", "O", "O", "O", "O", "O", "O", "O", "O", "Ru", "Ru", "Ru", "Ru", "Ru", "Ru", "Ru", "Ru", "Ru", "Ru", "Ru", "Ru", "O", "O", "O", "O", "O", "O", "O", "O", "O", "O", "O", "O", "O", "O", "O", "O", "O", "O", "O", "O", "O", "O", "O", "O", "Ru", "Ru", "Ru", "Ru", "Ru", "Ru", "Ru", "Ru", "Ru", "Ru", "Ru", "Ru", "O", "O", "O", "O", "O", "O"], "positions_A": [[-13.971, -5.234, 20.898], [-12.703, -2.956, 23.685], [-14.519, -4.912, 23.372], [-12.9, -2.401, 21.203], [-14.442, -0.542, 20.129], [-12.885, 1.267, 23.679], [-14.826, -0.277, 23.354], [-12.824, 1.665, 21.142], [-14.61, 3.081, 20.442], [-12.489, 6.046, 22.626], [-14.552, 4.564, 22.36], [-12.142, 6.993, 20.22], [-10.678, -5.8, 20.228], [-8.977, -3.225, 23.842], [-10.84, -4.631, 23.419], [-9.234, -2.47, 20.174], [-11.082, -0.7, 20.74], [-9.056, 1.488, 22.706], [-10.836, -0.299, 23.255], [-9.273, 1.591, 20.226], [-10.892, 3.322, 20.084], [-8.844, 5.556, 23.322], [-10.799, 4.113, 22.52], [-8.765, 6.547, 21.124], [-6.344, 4.132, 20.232], [-5.1, 5.893, 22.926], [-6.951, 3.962, 22.581], [-4.938, 6.025, 20.248], [-6.899, 1.56, 18.659], [-6.277, -1.404, 18.867], [-0.019, -0.173, 18.983], [-5.692, -4.722, 18.822], [-4.982, -7.713, 18.628], [-4.264, -10.735, 18.798], [-9.087, -10.262, 17.538], [-4.685, 0.507, 17.546], [-9.706, -7.185, 17.511], [-4.051, -2.613, 17.563], [-3.393, -5.65, 17.603], [-2.766, -8.745, 17.571], [-1.624, -2.025, 17.498], [-8.51, -0.485, 17.549], [-2.254, 1.045, 17.618], [-7.877, -3.59, 17.555], [-7.265, -6.655, 17.558], [-6.65, -9.758, 17.606], [-7.241, 3.038, 17.508], [-6.609, 0.059, 17.518], [-4.081, -12.342, 17.518], [-5.968, -3.098, 17.514], [-5.308, -6.208, 17.521], [-4.709, -9.223, 17.533], [-7.568, -11.568, 17.509], [-3.175, -0.762, 17.548], [-8.174, -8.45, 17.507], [-2.493, -3.84, 17.494], [-1.859, -6.931, 17.566], [-8.793, -5.379, 17.478], [-6.909, 1.543, 16.314], [-6.28, -1.543, 16.314], [0.0, 0.0, 16.314], [-5.652, -4.628, 16.314], [-5.024, -7.713, 16.314], [-4.396, -10.798, 16.314], [-2.512, -3.857, 15.605], [-1.884, -6.942, 15.605], [-3.14, -0.771, 15.605], [-8.793, -5.399, 15.605], [-8.165, -8.484, 15.605], [-3.768, 2.314, 15.605], [-0.908, -1.843, 14.382], [-7.817, -0.3, 14.382], [-5.304, -12.641, 14.382], [-7.188, -3.385, 14.382], [-6.56, -6.471, 14.382], [-5.932, -9.556, 14.382], [-4.744, -2.785, 14.382], [-4.116, -5.87, 14.382], [-5.372, 0.3, 14.382], [-3.488, -8.956, 14.382], [-10.397, -7.413, 14.382], [-6.0, 3.385, 14.382], [-2.826, -2.314, 14.387], [-2.198, -5.399, 14.387], [-3.454, 0.771, 14.387], [-9.107, -3.857, 14.387], [-8.479, -6.942, 14.387], [-7.851, -10.027, 14.387], [-6.909, 1.543, 14.387], [-6.28, -1.543, 14.387], [0.0, 0.0, 14.387], [-5.652, -4.628, 14.387], [-5.024, -7.713, 14.387], [-4.396, -10.798, 14.387], [-2.512, -3.857, 13.176], [-1.884, -6.942, 13.176], [-3.14, -0.771, 13.176], [-8.793, -5.399, 13.176], [-8.165, -8.484, 13.176], [-3.768, 2.314, 13.176], [-5.652, -4.628, 12.444], [-5.024, -7.713, 12.444], [-6.28, -1.543, 12.444], [-4.396, -10.798, 12.444], [0.0, 0.0, 12.444], [-6.909, 1.543, 12.444], [-4.048, -2.614, 11.244], [-3.42, -5.699, 11.244], [-4.676, 0.471, 11.244], [-2.792, -8.785, 11.244], [-9.701, -7.242, 11.244], [-9.073, -10.327, 11.244], [-7.885, -3.556, 11.244], [-7.257, -6.642, 11.244], [-8.513, -0.471, 11.244], [-6.629, -9.727, 11.244], [-2.232, 1.072, 11.244], [-1.604, -2.014, 11.244], [-5.966, -3.085, 11.234], [-5.338, -6.17, 11.234], [-6.594, 0.0, 11.234], [-4.71, -9.256, 11.234], [-4.082, -12.341, 11.234], [-7.223, 3.085, 11.234], [-2.512, -3.857, 11.234], [-1.884, -6.942, 11.234], [-3.14, -0.771, 11.234], [-8.793, -5.399, 11.234], [-8.165, -8.484, 11.234], [-3.768, 2.314, 11.234], [-5.652, -4.628, 9.994], [-5.024, -7.713, 9.994], [-6.28, -1.543, 9.994], [-4.396, -10.798, 9.994], [0.0, 0.0, 9.994], [-6.909, 1.543, 9.994], [-8.793, -5.399, 9.331], [-8.165, -8.484, 9.331], [-1.884, -6.942, 9.331], [-3.768, 2.314, 9.331], [-3.14, -0.771, 9.331], [-2.512, -3.857, 9.331], [-7.188, -3.385, 8.012], [-6.56, -6.471, 8.012], [-7.817, -0.3, 8.012], [-5.932, -9.556, 8.012], [-5.304, -12.641, 8.012], [-0.908, -1.843, 8.012], [-3.488, -8.956, 8.012], [-10.397, -7.413, 8.012], [-4.116, -5.87, 8.012], [-6.0, 3.385, 8.012], [-5.372, 0.3, 8.012], [-4.744, -2.785, 8.012], [-9.107, -3.857, 8.088], [-8.479, -6.942, 8.088], [-2.198, -5.399, 8.088], [-7.851, -10.027, 8.088], [-3.454, 0.771, 8.088], [-2.826, -2.314, 8.088], [-5.652, -4.628, 8.088], [-5.024, -7.713, 8.088], [-6.28, -1.543, 8.088], [-4.396, -10.798, 8.088], [0.0, 0.0, 8.088], [-6.909, 1.543, 8.088], [-8.793, -5.399, 7.0], [-8.165, -8.484, 7.0], [-1.884, -6.942, 7.0], [-3.768, 2.314, 7.0], [-3.14, -0.771, 7.0], [-2.512, -3.857, 7.0]]}, "structure_after_dft": {"cell_A": [[-7.537, 4.628, 0.0], [-3.768, -13.884, 0.0], [0.0, 0.0, 30.842]], "symbols": ["Ge", "Ge", "Se", "Se", "Ge", "Ge", "Se", "Se", "Ge", "Ge", "Se", "Se", "Ge", "Ge", "Se", "Se", "Ge", "Ge", "Se", "Se", "Ge", "Ge", "Se", "Se", "Ge", "Ge", "Se", "Se", "O", "O", "O", "O", "O", "O", "O", "O", "O", "O", "O", "O", "O", "O", "O", "O", "O", "O", "Ru", "Ru", "Ru", "Ru", "Ru", "Ru", "Ru", "Ru", "Ru", "Ru", "Ru", "Ru", "O", "O", "O", "O", "O", "O", "O", "O", "O", "O", "O", "O", "O", "O", "O", "O", "O", "O", "O", "O", "O", "O", "O", "O", "Ru", "Ru", "Ru", "Ru", "Ru", "Ru", "Ru", "Ru", "Ru", "Ru", "Ru", "Ru", "O", "O", "O", "O", "O", "O", "O", "O", "O", "O", "O", "O", "O", "O", "O", "O", "O", "O", "O", "O", "O", "O", "O", "O", "Ru", "Ru", "Ru", "Ru", "Ru", "Ru", "Ru", "Ru", "Ru", "Ru", "Ru", "Ru", "O", "O", "O", "O", "O", "O", "O", "O", "O", "O", "O", "O", "O", "O", "O", "O", "O", "O", "O", "O", "O", "O", "O", "O", "Ru", "Ru", "Ru", "Ru", "Ru", "Ru", "Ru", "Ru", "Ru", "Ru", "Ru", "Ru", "O", "O", "O", "O", "O", "O"], "positions_A": [[-14.125, -5.207, 20.862], [-12.803, -2.936, 23.626], [-14.676, -4.771, 23.327], [-12.925, -2.459, 21.149], [-14.406, -0.533, 20.127], [-13.088, 0.908, 23.749], [-15.06, -0.769, 23.689], [-13.118, 1.399, 21.287], [-14.674, 3.01, 20.433], [-12.613, 6.075, 22.54], [-14.641, 4.511, 22.344], [-12.284, 7.034, 20.189], [-10.841, -5.761, 20.265], [-9.065, -3.489, 23.351], [-11.039, -4.745, 23.513], [-9.3, -2.528, 20.129], [-11.13, -0.744, 20.732], [-9.15, 1.43, 22.687], [-10.9, -0.445, 23.299], [-9.357, 1.547, 20.202], [-10.573, 3.539, 19.958], [-8.999, 5.436, 23.259], [-11.016, 4.06, 22.345], [-8.932, 6.559, 21.104], [-6.431, 4.229, 20.25], [-5.146, 6.182, 22.914], [-7.168, 3.874, 22.502], [-5.076, 6.174, 20.274], [-6.919, 1.545, 18.663], [-6.284, -1.43, 18.892], [-0.022, -0.14, 18.915], [-5.682, -4.732, 18.791], [-4.926, -7.696, 18.599], [-4.278, -10.731, 18.765], [-9.106, -10.278, 17.513], [-4.697, 0.52, 17.524], [-9.719, -7.207, 17.475], [-4.067, -2.607, 17.552], [-3.398, -5.651, 17.569], [-2.764, -8.766, 17.527], [-1.609, -2.016, 17.48], [-8.506, -0.476, 17.534], [-2.228, 1.092, 17.574], [-7.861, -3.58, 17.521], [-7.246, -6.661, 17.527], [-6.643, -9.744, 17.595], [-7.244, 3.029, 17.493], [-6.609, 0.054, 17.517], [-4.086, -12.34, 17.505], [-5.963, -3.093, 17.515], [-5.301, -6.202, 17.49], [-4.706, -9.223, 17.503], [-7.569, -11.558, 17.478], [-3.164, -0.733, 17.53], [-8.174, -8.456, 17.462], [-2.5, -3.83, 17.466], [-1.87, -6.937, 17.521], [-8.781, -5.389, 17.445], [-6.909, 1.543, 16.299], [-6.28, -1.543, 16.299], [0.0, 0.0, 16.299], [-5.652, -4.628, 16.299], [-5.024, -7.713, 16.299], [-4.396, -10.798, 16.299], [-2.512, -3.857, 15.584], [-1.884, -6.942, 15.584], [-3.14, -0.771, 15.584], [-8.793, -5.399, 15.584], [-8.165, -8.484, 15.584], [-3.768, 2.314, 15.584], [-0.908, -1.843, 14.383], [-7.817, -0.3, 14.383], [-5.304, -12.641, 14.383], [-7.188, -3.385, 14.383], [-6.56, -6.471, 14.383], [-5.932, -9.556, 14.383], [-4.744, -2.785, 14.383], [-4.116, -5.87, 14.383], [-5.372, 0.3, 14.383], [-3.488, -8.956, 14.383], [-10.397, -7.413, 14.383], [-6.0, 3.385, 14.383], [-2.826, -2.314, 14.383], [-2.198, -5.399, 14.383], [-3.454, 0.771, 14.383], [-9.107, -3.857, 14.383], [-8.479, -6.942, 14.383], [-7.851, -10.027, 14.383], [-6.909, 1.543, 14.383], [-6.28, -1.543, 14.383], [0.0, 0.0, 14.383], [-5.652, -4.628, 14.383], [-5.024, -7.713, 14.383], [-4.396, -10.798, 14.383], [-2.512, -3.857, 13.166], [-1.884, -6.942, 13.166], [-3.14, -0.771, 13.166], [-8.793, -5.399, 13.166], [-8.165, -8.484, 13.166], [-3.768, 2.314, 13.166], [-5.652, -4.628, 12.453], [-5.024, -7.713, 12.453], [-6.28, -1.543, 12.453], [-4.396, -10.798, 12.453], [0.0, 0.0, 12.453], [-6.909, 1.543, 12.453], [-4.048, -2.614, 11.236], [-3.42, -5.699, 11.236], [-4.676, 0.471, 11.236], [-2.792, -8.785, 11.236], [-9.701, -7.242, 11.236], [-9.073, -10.327, 11.236], [-7.885, -3.556, 11.236], [-7.257, -6.642, 11.236], [-8.513, -0.471, 11.236], [-6.629, -9.727, 11.236], [-2.232, 1.072, 11.236], [-1.604, -2.014, 11.236], [-5.966, -3.085, 11.237], [-5.338, -6.17, 11.237], [-6.594, 0.0, 11.237], [-4.71, -9.256, 11.237], [-4.082, -12.341, 11.237], [-7.223, 3.085, 11.237], [-2.512, -3.857, 11.237], [-1.884, -6.942, 11.237], [-3.14, -0.771, 11.237], [-8.793, -5.399, 11.237], [-8.165, -8.484, 11.237], [-3.768, 2.314, 11.237], [-5.652, -4.628, 10.001], [-5.024, -7.713, 10.001], [-6.28, -1.543, 10.001], [-4.396, -10.798, 10.001], [0.0, 0.0, 10.001], [-6.909, 1.543, 10.001], [-8.793, -5.399, 9.357], [-8.165, -8.484, 9.357], [-1.884, -6.942, 9.357], [-3.768, 2.314, 9.357], [-3.14, -0.771, 9.357], [-2.512, -3.857, 9.357], [-7.188, -3.385, 8.038], [-6.56, -6.471, 8.038], [-7.817, -0.3, 8.038], [-5.932, -9.556, 8.038], [-5.304, -12.641, 8.038], [-0.908, -1.843, 8.038], [-3.488, -8.956, 8.038], [-10.397, -7.413, 8.038], [-4.116, -5.87, 8.038], [-6.0, 3.385, 8.038], [-5.372, 0.3, 8.038], [-4.744, -2.785, 8.038], [-9.107, -3.857, 8.11], [-8.479, -6.942, 8.11], [-2.198, -5.399, 8.11], [-7.851, -10.027, 8.11], [-3.454, 0.771, 8.11], [-2.826, -2.314, 8.11], [-5.652, -4.628, 8.11], [-5.024, -7.713, 8.11], [-6.28, -1.543, 8.11], [-4.396, -10.798, 8.11], [0.0, 0.0, 8.11], [-6.909, 1.543, 8.11], [-8.793, -5.399, 7.036], [-8.165, -8.484, 7.036], [-1.884, -6.942, 7.036], [-3.768, 2.314, 7.036], [-3.14, -0.771, 7.036], [-2.512, -3.857, 7.036]]}}], "notes_on_the_results": {"notes": ["in the first cell, the atoms of the sheet's lowest plane lie from 1.18 to 2.52 Å over the contact's top plane, and the barriers are means over places that differ by up to 0.71 eV", "in the second cell, the atoms of the sheet's lowest plane lie from 1.19 to 2.52 Å over the contact's top plane, and the barriers are means over places that differ by up to 0.70 eV", "a bond in the sheet has changed by over 10%, so the barriers only say where the free sheet's edges would lie"]}, "run_times": ["starting structure from the learned potential PET-MAD, 2 runs (136 to 172 atoms): 110 to 174 s each on 16 vCPUs (AMD EPYC, Intel Xeon).", "r²SCAN+rVV10 relaxation in our DFT code, 2 runs (136 to 172 atoms): 1,318 to 2,996 s each on 60 vCPUs (AMD EPYC).", "r²SCAN+rVV10 single point in our DFT code, 2 runs (136 to 172 atoms): 145 to 229 s each on 60 vCPUs (AMD EPYC).", "r²SCAN+rVV10 single points on the whole and its two parts in our DFT code, 2 runs (136 to 172 atoms): 198 to 424 s each on 60 vCPUs (AMD EPYC)."]}